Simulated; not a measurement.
{"material": "amorphous Ga₀.₉Nb₀.₁O₁.₆ on GaN", "family": "amorphous insulators on GaN and silicon carbide", "design": {"channel": "GaN", "host": "Ga", "guest": "Nb", "share": 0.1, "nitrogen": 0}, "what": "one periodic stack of amorphous Ga₀.₉Nb₀.₁O₁.₆ and GaN(0001), with two interfaces", "formula": "Ga163Nb5H18N120O86", "method": "Quenched from the melt with the learned potential PET-MAD, and partly relaxed in r²SCAN with the channel's inner planes held. The barriers use this stack's line-up, HSE06 edges for the channel, and dielectric-dependent PBE0 edges for the vibrating glass. The channel is two mirrored halves, whose backs are capped with hydrogen and face each other across a gap.", "check_against_measurements": {"summary": "Barriers for holes were compared with 18 photoemission values from three groups, mostly of simple oxides on GaN. A change of insulator within one group's values was 0.63 eV off, against 1.03 eV for predicting no change, but among the metal oxides alone it was hardly better than predicting no change. Barriers for electrons failed the same check (1.6 eV off, no better than no change), and oxynitrides, the interface's own dipole and the other properties are unchecked.", "properties": {"barrier for holes": {"bar": "missed, with an error in a change of 0.63 eV, where 0.5 was allowed and predicting no change gives 1.03", "least_change_taken_as_resolved": "0.65 eV"}}, "failed": {"barrier for electrons": "an error in a change of 1.63 eV, against a bar of 0.50 and 1.60 for predicting no change"}}, "known_limit": "Against 12 measured cases on GaN and SiC, ten of this method's conduction edges were within about 0.8 eV, as often high as low. MgO's was about 3 eV too low, and that of an oxide of Al and Ti 1.5 eV too high. So a change in the barrier for electrons between insulators was no better than predicting none.", "caveats": ["By our own rule, a cell is partly crystallised if its cations' strongest Bragg peak is over half a perfect crystal's. Glassy ones have 0.15 to 0.4 of it, and some lie between.", "The hybrid's gaps of these glasses can miss those of real films by about 2 eV either way. Silica's is 9.9 eV against a measured 8.9 (Afanas'ev and Stesmans, 2000), and MgO's barriers on GaN are 2.3 eV for holes and 0.1 for electrons, against a measured 1.2 and 2.8 (Supardan and colleagues, 2019)."], "against_photoemission": "This very pair wasn't compared. In the check's Ga₂O₃ on GaN, the insulator's conduction edge over the channel's valence edge is 0.38 eV below one group's measured value, and the barrier for holes is within 0.1 eV of one group's measured value. This design may miss by another amount.", "quench_ps": 14.7, "partly_crystallised": false, "strongest_bragg_peak_of_the_cations": 0.315, "barriers_ev": {"electrons": 0.583, "holes": 1.397}, "r2scan_gap_at_one_k_point_ev": 2.405, "largest_force_left_ev_angstrom": 0.171, "structure_from_learned_potential": {"lattice_angstrom": [[9.567, 5.524, 0.0], [-9.567, 5.524, 0.0], [0.0, 0.0, 46.143]], "sites_fractional": [["Ga", 0.0041, 0.4974, 0.6087], ["Ga", 0.1651, 0.8294, 0.6069], ["Ga", 0.0045, 0.9974, 0.607], ["Ga", 0.1632, 0.3281, 0.6088], ["Ga", 0.3351, 0.665, 0.6074], ["Ga", 0.3351, 0.1663, 0.6101], ["Ga", 0.5, 0.4946, 0.6075], ["Ga", 0.6681, 0.8327, 0.6069], ["Ga", 0.5004, 0.9947, 0.6085], ["Ga", 0.6657, 0.3265, 0.6076], ["Ga", 0.8347, 0.6677, 0.608], ["Ga", 0.8332, 0.1629, 0.6057], ["N", 0.1673, 0.6635, 0.5935], ["N", 0.3342, 0.9992, 0.5955], ["N", 0.1707, 0.1664, 0.5945], ["N", 0.3319, 0.4946, 0.5951], ["N", 0.5016, 0.8306, 0.5933], ["N", 0.5003, 0.3286, 0.594], ["N", 0.6657, 0.6641, 0.594], ["N", 0.836, 0.9973, 0.5935], ["N", 0.6657, 0.1618, 0.5933], ["N", 0.8345, 0.4976, 0.596], ["N", 0.0002, 0.8301, 0.5928], ["N", 0.9994, 0.3308, 0.5935], ["Ga", 0.1666, 0.6661, 0.5517], ["Ga", 0.3337, 0.0005, 0.5526], ["Ga", 0.1678, 0.167, 0.5522], ["Ga", 0.333, 0.4991, 0.5523], ["Ga", 0.5002, 0.8332, 0.5515], ["Ga", 0.4996, 0.3322, 0.5519], ["Ga", 0.6666, 0.6664, 0.5518], ["Ga", 0.8337, 0.9994, 0.5514], ["Ga", 0.6662, 0.1659, 0.5515], ["Ga", 0.8338, 0.4998, 0.5526], ["Ga", 0.9999, 0.8329, 0.5513], ["Ga", 0.0003, 0.3335, 0.5516], ["N", 0.0, 0.5, 0.5379], ["N", 0.1667, 0.8333, 0.5379], ["N", 0.0, 0.0, 0.5379], ["N", 0.1667, 0.3333, 0.5379], ["N", 0.3333, 0.6667, 0.5379], ["N", 0.3333, 0.1667, 0.5379], ["N", 0.5, 0.5, 0.5379], ["N", 0.6667, 0.8333, 0.5379], ["N", 0.5, 0.0, 0.5379], ["N", 0.6667, 0.3333, 0.5379], ["N", 0.8333, 0.6667, 0.5379], ["N", 0.8333, 0.1667, 0.5379], ["Ga", 0.0, 0.5, 0.4955], ["Ga", 0.1667, 0.8333, 0.4955], ["Ga", 0.0, 0.0, 0.4955], ["Ga", 0.1667, 0.3333, 0.4955], ["Ga", 0.3333, 0.6667, 0.4955], ["Ga", 0.3333, 0.1667, 0.4955], ["Ga", 0.5, 0.5, 0.4955], ["Ga", 0.6667, 0.8333, 0.4955], ["Ga", 0.5, 0.0, 0.4955], ["Ga", 0.6667, 0.3333, 0.4955], ["Ga", 0.8333, 0.6667, 0.4955], ["Ga", 0.8333, 0.1667, 0.4955], ["N", 0.1667, 0.6667, 0.4816], ["N", 0.3333, 1.0, 0.4816], ["N", 0.1667, 0.1667, 0.4816], ["N", 0.3333, 0.5, 0.4816], ["N", 0.5, 0.8333, 0.4816], ["N", 0.5, 0.3333, 0.4816], ["N", 0.6667, 0.6667, 0.4816], ["N", 0.8333, 1.0, 0.4816], ["N", 0.6667, 0.1667, 0.4816], ["N", 0.8333, 0.5, 0.4816], ["N", 0.0, 0.8333, 0.4816], ["N", 1.0, 0.3333, 0.4816], ["Ga", 0.1667, 0.6667, 0.4392], ["Ga", 0.3333, 1.0, 0.4392], ["Ga", 0.1667, 0.1667, 0.4392], ["Ga", 0.3333, 0.5, 0.4392], ["Ga", 0.5, 0.8333, 0.4392], ["Ga", 0.5, 0.3333, 0.4392], ["Ga", 0.6667, 0.6667, 0.4392], ["Ga", 0.8333, 1.0, 0.4392], ["Ga", 0.6667, 0.1667, 0.4392], ["Ga", 0.8333, 0.5, 0.4392], ["Ga", 0.0, 0.8333, 0.4392], ["Ga", 1.0, 0.3333, 0.4392], ["N", 0.0, 0.5, 0.4253], ["N", 0.1667, 0.8333, 0.4253], ["N", 0.0, 0.0, 0.4253], ["N", 0.1667, 0.3333, 0.4253], ["N", 0.3333, 0.6667, 0.4253], ["N", 0.3333, 0.1667, 0.4253], ["N", 0.5, 0.5, 0.4253], ["N", 0.6667, 0.8333, 0.4253], ["N", 0.5, 0.0, 0.4253], ["N", 0.6667, 0.3333, 0.4253], ["N", 0.8333, 0.6667, 0.4253], ["N", 0.8333, 0.1667, 0.4253], ["Ga", 0.0, 0.5, 0.3829], ["Ga", 0.1667, 0.8333, 0.3829], ["Ga", 0.0, 0.0, 0.3829], ["Ga", 0.1667, 0.3333, 0.3829], ["Ga", 0.3333, 0.6667, 0.3829], ["Ga", 0.3333, 0.1667, 0.3829], ["Ga", 0.5, 0.5, 0.3829], ["Ga", 0.6667, 0.8333, 0.3829], ["Ga", 0.5, 0.0, 0.3829], ["Ga", 0.6667, 0.3333, 0.3829], ["Ga", 0.8333, 0.6667, 0.3829], ["Ga", 0.8333, 0.1667, 0.3829], ["N", 0.1667, 0.6667, 0.369], ["N", 0.3333, 1.0, 0.369], ["N", 0.1667, 0.1667, 0.369], ["N", 0.3333, 0.5, 0.369], ["N", 0.5, 0.8333, 0.369], ["N", 0.5, 0.3333, 0.369], ["N", 0.6667, 0.6667, 0.369], ["N", 0.8333, 1.0, 0.369], ["N", 0.6667, 0.1667, 0.369], ["N", 0.8333, 0.5, 0.369], ["N", 0.0, 0.8333, 0.369], ["N", 1.0, 0.3333, 0.369], ["H", 0.3333, 1.0, 0.3469], ["H", 0.1667, 0.1667, 0.3469], ["H", 0.3333, 0.5, 0.3469], ["H", 0.5, 0.8333, 0.3469], ["H", 0.6667, 0.6667, 0.3469], ["H", 0.6667, 0.1667, 0.3469], ["H", 0.8333, 0.5, 0.3469], ["H", 0.0, 0.8333, 0.3469], ["H", 1.0, 0.3333, 0.3469], ["Ga", 0.9932, 0.4949, 0.9995], ["Ga", 0.1629, 0.8349, 0.0007], ["Ga", 0.0004, 0.0045, 0.9993], ["Ga", 0.1662, 0.3353, 0.0], ["Ga", 0.3269, 0.6663, 0.9988], ["Ga", 0.3327, 0.1673, 0.0012], ["Ga", 0.5019, 0.5025, 0.9984], ["Ga", 0.6668, 0.8312, 0.0013], ["Ga", 0.4954, 0.9951, 0.9985], ["Ga", 0.6616, 0.3322, 0.0005], ["Ga", 0.8329, 0.6667, 0.003], ["Ga", 0.8285, 0.1664, 0.0004], ["N", 0.1585, 0.6645, 0.0137], ["N", 0.3335, 0.0002, 0.0141], ["N", 0.1669, 0.1695, 0.0142], ["N", 0.3346, 0.5027, 0.0126], ["N", 0.4972, 0.8297, 0.0135], ["N", 0.4981, 0.3355, 0.0139], ["N", 0.6639, 0.6653, 0.0149], ["N", 0.8328, 0.0016, 0.0136], ["N", 0.6604, 0.164, 0.0137], ["N", 0.8297, 0.4968, 0.0142], ["N", 0.9987, 0.8379, 0.0143], ["N", 0.9968, 0.3309, 0.0142], ["Ga", 0.1655, 0.6662, 0.0559], ["Ga", 0.3341, 0.0001, 0.0562], ["Ga", 0.1667, 0.1672, 0.0563], ["Ga", 0.3341, 0.5007, 0.0554], ["Ga", 0.4992, 0.8327, 0.0559], ["Ga", 0.5, 0.3341, 0.0562], ["Ga", 0.6654, 0.6661, 0.0567], ["Ga", 0.8338, 0.0005, 0.0561], ["Ga", 0.6654, 0.1658, 0.056], ["Ga", 0.8333, 0.4991, 0.0565], ["Ga", 0.0006, 0.8348, 0.0564], ["Ga", 0.9997, 0.333, 0.0562], ["N", 0.0, 0.5, 0.0702], ["N", 0.1667, 0.8333, 0.0702], ["N", 0.0, 0.0, 0.0702], ["N", 0.1667, 0.3333, 0.0702], ["N", 0.3333, 0.6667, 0.0702], ["N", 0.3333, 0.1667, 0.0702], ["N", 0.5, 0.5, 0.0702], ["N", 0.6667, 0.8333, 0.0702], ["N", 0.5, 0.0, 0.0702], ["N", 0.6667, 0.3333, 0.0702], ["N", 0.8333, 0.6667, 0.0702], ["N", 0.8333, 0.1667, 0.0702], ["Ga", 0.0, 0.5, 0.1126], ["Ga", 0.1667, 0.8333, 0.1126], ["Ga", 0.0, 0.0, 0.1126], ["Ga", 0.1667, 0.3333, 0.1126], ["Ga", 0.3333, 0.6667, 0.1126], ["Ga", 0.3333, 0.1667, 0.1126], ["Ga", 0.5, 0.5, 0.1126], ["Ga", 0.6667, 0.8333, 0.1126], ["Ga", 0.5, 0.0, 0.1126], ["Ga", 0.6667, 0.3333, 0.1126], ["Ga", 0.8333, 0.6667, 0.1126], ["Ga", 0.8333, 0.1667, 0.1126], ["N", 0.1667, 0.6667, 0.1264], ["N", 0.3333, 1.0, 0.1264], ["N", 0.1667, 0.1667, 0.1264], ["N", 0.3333, 0.5, 0.1264], ["N", 0.5, 0.8333, 0.1264], ["N", 0.5, 0.3333, 0.1264], ["N", 0.6667, 0.6667, 0.1264], ["N", 0.8333, 1.0, 0.1264], ["N", 0.6667, 0.1667, 0.1264], ["N", 0.8333, 0.5, 0.1264], ["N", 0.0, 0.8333, 0.1264], ["N", 1.0, 0.3333, 0.1264], ["Ga", 0.1667, 0.6667, 0.1689], ["Ga", 0.3333, 1.0, 0.1689], ["Ga", 0.1667, 0.1667, 0.1689], ["Ga", 0.3333, 0.5, 0.1689], ["Ga", 0.5, 0.8333, 0.1689], ["Ga", 0.5, 0.3333, 0.1689], ["Ga", 0.6667, 0.6667, 0.1689], ["Ga", 0.8333, 1.0, 0.1689], ["Ga", 0.6667, 0.1667, 0.1689], ["Ga", 0.8333, 0.5, 0.1689], ["Ga", 0.0, 0.8333, 0.1689], ["Ga", 1.0, 0.3333, 0.1689], ["N", 0.0, 0.5, 0.1827], ["N", 0.1667, 0.8333, 0.1827], ["N", 0.0, 0.0, 0.1827], ["N", 0.1667, 0.3333, 0.1827], ["N", 0.3333, 0.6667, 0.1827], ["N", 0.3333, 0.1667, 0.1827], ["N", 0.5, 0.5, 0.1827], ["N", 0.6667, 0.8333, 0.1827], ["N", 0.5, 0.0, 0.1827], ["N", 0.6667, 0.3333, 0.1827], ["N", 0.8333, 0.6667, 0.1827], ["N", 0.8333, 0.1667, 0.1827], ["Ga", 0.0, 0.5, 0.2251], ["Ga", 0.1667, 0.8333, 0.2251], ["Ga", 0.0, 0.0, 0.2251], ["Ga", 0.1667, 0.3333, 0.2251], ["Ga", 0.3333, 0.6667, 0.2251], ["Ga", 0.3333, 0.1667, 0.2251], ["Ga", 0.5, 0.5, 0.2251], ["Ga", 0.6667, 0.8333, 0.2251], ["Ga", 0.5, 0.0, 0.2251], ["Ga", 0.6667, 0.3333, 0.2251], ["Ga", 0.8333, 0.6667, 0.2251], ["Ga", 0.8333, 0.1667, 0.2251], ["N", 0.1667, 0.6667, 0.239], ["N", 0.3333, 1.0, 0.239], ["N", 0.1667, 0.1667, 0.239], ["N", 0.3333, 0.5, 0.239], ["N", 0.5, 0.8333, 0.239], ["N", 0.5, 0.3333, 0.239], ["N", 0.6667, 0.6667, 0.239], ["N", 0.8333, 1.0, 0.239], ["N", 0.6667, 0.1667, 0.239], ["N", 0.8333, 0.5, 0.239], ["N", 0.0, 0.8333, 0.239], ["N", 1.0, 0.3333, 0.239], ["H", 0.3333, 1.0, 0.2611], ["H", 0.1667, 0.1667, 0.2611], ["H", 0.3333, 0.5, 0.2611], ["H", 0.5, 0.8333, 0.2611], ["H", 0.6667, 0.6667, 0.2611], ["H", 0.6667, 0.1667, 0.2611], ["H", 0.8333, 0.5, 0.2611], ["H", 0.0, 0.8333, 0.2611], ["H", 1.0, 0.3333, 0.2611], ["Nb", 0.3549, 0.9484, 0.8764], ["Ga", 0.9997, 0.8099, 0.6712], ["O", 0.4592, 0.2969, 0.903], ["O", 0.8292, 0.3212, 0.6882], ["O", 0.658, 0.3747, 0.845], ["O", 0.6696, 0.9186, 0.7561], ["Ga", 0.2678, 0.8589, 0.7201], ["Ga", 0.345, 0.9606, 0.7838], ["O", 0.3083, 0.0817, 0.8633], ["O", 0.9009, 0.6011, 0.8645], ["O", 0.4003, 0.6289, 0.742], ["O", 0.4005, 0.9914, 0.7442], ["O", 0.0031, 0.6512, 0.6898], ["O", 0.5285, 0.4886, 0.6468], ["Ga", 0.8131, 0.6966, 0.8789], ["O", 0.9657, 0.4519, 0.9597], ["Ga", 0.8496, 0.9868, 0.6634], ["Ga", 0.2796, 0.2095, 0.8826], ["O", 0.8682, 0.2293, 0.8602], ["O", 0.8685, 0.8067, 0.9124], ["O", 0.3207, 0.7763, 0.6927], ["Ga", 0.2865, 0.8102, 0.9381], ["Ga", 0.4902, 0.8231, 0.6714], ["O", 0.9258, 0.1318, 0.6927], ["O", 0.1776, 0.8672, 0.9614], ["O", 0.9995, 0.0345, 0.7524], ["O", 0.753, 0.776, 0.8544], ["O", 0.5718, 0.706, 0.913], ["O", 0.7953, 0.1527, 0.9599], ["O", 0.3616, 0.8188, 0.8021], ["O", 0.1906, 0.3723, 0.756], ["O", 0.1958, 0.7888, 0.8585], ["O", 0.129, 0.4521, 0.7025], ["O", 0.0034, 0.9869, 0.6465], ["Ga", 0.1895, 0.0227, 0.9409], ["O", 0.8521, 0.176, 0.7512], ["Ga", 0.2831, 0.11, 0.6856], ["O", 0.5484, 0.6827, 0.6898], ["O", 0.4685, 0.2006, 0.7006], ["O", 0.8236, 0.6729, 0.9639], ["Ga", 0.9987, 0.0342, 0.7131], ["O", 0.2853, 0.9644, 0.9138], ["Ga", 0.0611, 0.1949, 0.9367], ["O", 0.0378, 0.4929, 0.6484], ["Ga", 0.8484, 0.0394, 0.7776], ["O", 0.8716, 0.8982, 0.7966], ["O", 0.1901, 0.7046, 0.7447], ["Nb", 0.0101, 0.3255, 0.6752], ["Ga", 0.8325, 0.3319, 0.7603], ["O", 0.4871, 0.9542, 0.9589], ["O", 0.0062, 0.3032, 0.9144], ["O", 0.6949, 0.0175, 0.8122], ["O", 0.6303, 0.0031, 0.6949], ["O", 0.3388, 0.6857, 0.6466], ["Ga", 0.0071, 0.8951, 0.7733], ["O", 0.5869, 0.38, 0.7732], ["O", 0.649, 0.6482, 0.7488], ["Ga", 0.064, 0.6729, 0.7741], ["Ga", 0.2502, 0.2679, 0.7391], ["Ga", 0.8378, 0.4926, 0.6993], ["O", 0.0329, 0.4685, 0.7656], ["O", 0.7666, 0.5956, 0.8051], ["Ga", 0.5364, 0.3426, 0.6686], ["O", 0.1585, 0.3505, 0.9603], ["O", 0.1547, 0.8777, 0.7857], ["Ga", 0.5293, 0.8594, 0.8212], ["Ga", 0.8153, 0.1987, 0.8221], ["O", 0.2737, 0.5197, 0.909], ["Ga", 0.0684, 0.6358, 0.8817], ["Ga", 0.6731, 0.1483, 0.6667], ["Ga", 0.6669, 0.6514, 0.6663], ["O", 0.1126, 0.6453, 0.9192], ["O", 0.2362, 0.5028, 0.8137], ["Ga", 0.5553, 0.7352, 0.7649], ["O", 0.5463, 0.0589, 0.8656], ["Ga", 0.8024, 0.3139, 0.9424], ["O", 0.8279, 0.1496, 0.6462], ["Ga", 0.745, 0.5642, 0.7633], ["Ga", 0.1398, 0.4989, 0.9383], ["Ga", 0.4938, 0.3308, 0.9432], ["Ga", 0.2014, 0.5409, 0.7383], ["Ga", 0.099, 0.3736, 0.7892], ["O", 0.5683, 0.7248, 0.8044], ["O", 0.0435, 0.6137, 0.8125], ["O", 0.3541, 0.1953, 0.6505], ["O", 0.2966, 0.1479, 0.7566], ["Ga", 0.7154, 0.1341, 0.8853], ["O", 0.6772, 0.839, 0.6482], ["O", 0.7311, 0.294, 0.9046], ["O", 0.0332, 0.0385, 0.9596], ["O", 0.3418, 0.1787, 0.9608], ["Nb", 0.4856, 0.2256, 0.7463], ["O", 0.4343, 0.3808, 0.7271], ["Ga", 0.6755, 0.0561, 0.7325], ["O", 0.6982, 0.5462, 0.9046], ["O", 0.1785, 0.1786, 0.7041], ["Nb", 0.7187, 0.6947, 0.9358], ["O", 0.8123, 0.4674, 0.7397], ["O", 0.6453, 0.1992, 0.7439], ["O", 0.5208, 0.9878, 0.6479], ["O", 0.3792, 0.3214, 0.8185], ["O", 0.4129, 0.7678, 0.8523], ["O", 0.4483, 0.5524, 0.862], ["O", 0.1588, 0.1338, 0.9132], ["O", 0.1394, 0.8057, 0.6462], ["Ga", 0.0567, 0.3382, 0.8756], ["Nb", 0.4222, 0.661, 0.8899], ["Ga", 0.7402, 0.743, 0.8168], ["O", 0.833, 0.6922, 0.6478], ["Ga", 0.3271, 0.4295, 0.836], ["O", 0.5333, 0.5028, 0.9581], ["O", 0.6751, 0.5023, 0.6907], ["O", 0.1932, 0.2965, 0.8632], ["O", 0.2804, 0.6588, 0.9602], ["O", 0.6449, 0.2868, 0.6474], ["Ga", 0.508, 0.5654, 0.7207], ["Ga", 0.8499, 0.5101, 0.8264], ["Ga", 0.1704, 0.6717, 0.6658], ["O", 0.9323, 0.7154, 0.7587], ["O", 0.6501, 0.3221, 0.9597], ["O", 0.8874, 0.871, 0.6933], ["O", 0.1242, 0.3075, 0.6483], ["O", 0.9696, 0.2033, 0.8035], ["O", 0.4795, 0.1382, 0.7928], ["O", 0.1091, 0.5151, 0.8617], ["Ga", 0.2231, 0.6636, 0.8299], ["O", 0.7194, 0.0075, 0.908], ["O", 0.3925, 0.8196, 0.9045], ["Ga", 0.6365, 0.3769, 0.8852], ["Ga", 0.5274, 0.3019, 0.8127], ["Ga", 0.651, 0.9719, 0.9437], ["O", 0.687, 0.8349, 0.9607], ["O", 0.1707, 0.9312, 0.699], ["O", 0.8059, 0.3427, 0.8028]]}, "structure_after_r2scan": {"lattice_angstrom": [[9.567, 5.524, 0.0], [-9.567, 5.524, 0.0], [0.0, 0.0, 46.143]], "sites_fractional": [["Ga", 0.0055, 0.4995, 0.6088], ["Ga", 0.1663, 0.8313, 0.6069], ["Ga", 0.0058, 0.9993, 0.607], ["Ga", 0.1646, 0.3302, 0.6091], ["Ga", 0.3363, 0.667, 0.6078], ["Ga", 0.3363, 0.1686, 0.6099], ["Ga", 0.502, 0.4972, 0.6075], ["Ga", 0.6702, 0.8353, 0.6071], ["Ga", 0.5017, 0.9964, 0.6084], ["Ga", 0.6669, 0.3283, 0.6078], ["Ga", 0.8361, 0.6699, 0.6082], ["Ga", 0.8347, 0.1655, 0.6059], ["N", 0.1687, 0.6653, 0.5937], ["N", 0.3356, 0.0011, 0.5955], ["N", 0.1716, 0.1685, 0.5946], ["N", 0.3333, 0.4968, 0.5954], ["N", 0.503, 0.8322, 0.5935], ["N", 0.5019, 0.3309, 0.594], ["N", 0.6677, 0.6666, 0.5941], ["N", 0.8378, 1.0, 0.5936], ["N", 0.6671, 0.1638, 0.5935], ["N", 0.8357, 0.4996, 0.5961], ["N", 0.0015, 0.8321, 0.5929], ["N", 0.0011, 0.333, 0.5937], ["Ga", 0.1668, 0.6663, 0.5518], ["Ga", 0.3339, 0.0008, 0.5525], ["Ga", 0.1679, 0.1674, 0.5522], ["Ga", 0.333, 0.4994, 0.5524], ["Ga", 0.5004, 0.8333, 0.5517], ["Ga", 0.4999, 0.3326, 0.5519], ["Ga", 0.6669, 0.6668, 0.5519], ["Ga", 0.8339, 0.9998, 0.5515], ["Ga", 0.6663, 0.1661, 0.5516], ["Ga", 0.834, 0.5001, 0.5527], ["Ga", 1.0, 0.8331, 0.5514], ["Ga", 0.0006, 0.3338, 0.5517], ["N", 0.0, 0.5, 0.5379], ["N", 0.1667, 0.8333, 0.5379], ["N", 0.0, 0.0, 0.5379], ["N", 0.1667, 0.3333, 0.5379], ["N", 0.3333, 0.6667, 0.5379], ["N", 0.3333, 0.1667, 0.5379], ["N", 0.5, 0.5, 0.5379], ["N", 0.6667, 0.8333, 0.5379], ["N", 0.5, 0.0, 0.5379], ["N", 0.6667, 0.3333, 0.5379], ["N", 0.8333, 0.6667, 0.5379], ["N", 0.8333, 0.1667, 0.5379], ["Ga", 0.0, 0.5, 0.4955], ["Ga", 0.1667, 0.8333, 0.4955], ["Ga", 0.0, 0.0, 0.4955], ["Ga", 0.1667, 0.3333, 0.4955], ["Ga", 0.3333, 0.6667, 0.4955], ["Ga", 0.3333, 0.1667, 0.4955], ["Ga", 0.5, 0.5, 0.4955], ["Ga", 0.6667, 0.8333, 0.4955], ["Ga", 0.5, 0.0, 0.4955], ["Ga", 0.6667, 0.3333, 0.4955], ["Ga", 0.8333, 0.6667, 0.4955], ["Ga", 0.8333, 0.1667, 0.4955], ["N", 0.1667, 0.6667, 0.4816], ["N", 0.3333, 1.0, 0.4816], ["N", 0.1667, 0.1667, 0.4816], ["N", 0.3333, 0.5, 0.4816], ["N", 0.5, 0.8333, 0.4816], ["N", 0.5, 0.3333, 0.4816], ["N", 0.6667, 0.6667, 0.4816], ["N", 0.8333, 1.0, 0.4816], ["N", 0.6667, 0.1667, 0.4816], ["N", 0.8333, 0.5, 0.4816], ["N", 0.0, 0.8333, 0.4816], ["N", 1.0, 0.3333, 0.4816], ["Ga", 0.1667, 0.6667, 0.4392], ["Ga", 0.3333, 1.0, 0.4392], ["Ga", 0.1667, 0.1667, 0.4392], ["Ga", 0.3333, 0.5, 0.4392], ["Ga", 0.5, 0.8333, 0.4392], ["Ga", 0.5, 0.3333, 0.4392], ["Ga", 0.6667, 0.6667, 0.4392], ["Ga", 0.8333, 1.0, 0.4392], ["Ga", 0.6667, 0.1667, 0.4392], ["Ga", 0.8333, 0.5, 0.4392], ["Ga", 0.0, 0.8333, 0.4392], ["Ga", 1.0, 0.3333, 0.4392], ["N", 0.0, 0.5, 0.4253], ["N", 0.1667, 0.8333, 0.4253], ["N", 0.0, 0.0, 0.4253], ["N", 0.1667, 0.3333, 0.4253], ["N", 0.3333, 0.6667, 0.4253], ["N", 0.3333, 0.1667, 0.4253], ["N", 0.5, 0.5, 0.4253], ["N", 0.6667, 0.8333, 0.4253], ["N", 0.5, 0.0, 0.4253], ["N", 0.6667, 0.3333, 0.4253], ["N", 0.8333, 0.6667, 0.4253], ["N", 0.8333, 0.1667, 0.4253], ["Ga", 0.0, 0.5, 0.3829], ["Ga", 0.1667, 0.8333, 0.3829], ["Ga", 0.0, 0.0, 0.3829], ["Ga", 0.1667, 0.3333, 0.3829], ["Ga", 0.3333, 0.6667, 0.3829], ["Ga", 0.3333, 0.1667, 0.3829], ["Ga", 0.5, 0.5, 0.3829], ["Ga", 0.6667, 0.8333, 0.3829], ["Ga", 0.5, 0.0, 0.3829], ["Ga", 0.6667, 0.3333, 0.3829], ["Ga", 0.8333, 0.6667, 0.3829], ["Ga", 0.8333, 0.1667, 0.3829], ["N", 0.1667, 0.6667, 0.369], ["N", 0.3333, 1.0, 0.369], ["N", 0.1667, 0.1667, 0.369], ["N", 0.3333, 0.5, 0.369], ["N", 0.5, 0.8333, 0.369], ["N", 0.5, 0.3333, 0.369], ["N", 0.6667, 0.6667, 0.369], ["N", 0.8333, 1.0, 0.369], ["N", 0.6667, 0.1667, 0.369], ["N", 0.8333, 0.5, 0.369], ["N", 0.0, 0.8333, 0.369], ["N", 1.0, 0.3333, 0.369], ["H", 0.3333, 1.0, 0.3469], ["H", 0.1667, 0.1667, 0.3469], ["H", 0.3333, 0.5, 0.3469], ["H", 0.5, 0.8333, 0.3469], ["H", 0.6667, 0.6667, 0.3469], ["H", 0.6667, 0.1667, 0.3469], ["H", 0.8333, 0.5, 0.3469], ["H", 0.0, 0.8333, 0.3469], ["H", 1.0, 0.3333, 0.3469], ["Ga", 0.9939, 0.4964, 0.9995], ["Ga", 0.1635, 0.8362, 0.0006], ["Ga", 0.0009, 0.0056, 0.9991], ["Ga", 0.1666, 0.3365, 1.0], ["Ga", 0.3273, 0.6675, 0.9988], ["Ga", 0.3333, 0.1684, 0.0012], ["Ga", 0.5024, 0.5034, 0.9984], ["Ga", 0.6672, 0.8325, 0.0014], ["Ga", 0.4962, 0.9964, 0.9985], ["Ga", 0.6618, 0.3327, 0.0005], ["Ga", 0.8332, 0.6676, 0.0031], ["Ga", 0.8293, 0.1676, 0.0004], ["N", 0.1591, 0.6658, 0.0136], ["N", 0.3344, 0.0015, 0.014], ["N", 0.1675, 0.1705, 0.0141], ["N", 0.3352, 0.5039, 0.0126], ["N", 0.4975, 0.8307, 0.0135], ["N", 0.4986, 0.3365, 0.014], ["N", 0.6643, 0.6664, 0.0149], ["N", 0.8336, 0.0028, 0.0136], ["N", 0.6611, 0.165, 0.0137], ["N", 0.8301, 0.4977, 0.0142], ["N", 0.9993, 0.839, 0.0143], ["N", 0.9975, 0.3322, 0.0141], ["Ga", 0.1654, 0.6663, 0.0559], ["Ga", 0.3343, 0.0004, 0.0562], ["Ga", 0.1667, 0.1673, 0.0562], ["Ga", 0.3341, 0.5009, 0.0554], ["Ga", 0.4992, 0.8329, 0.0559], ["Ga", 0.4999, 0.3342, 0.0562], ["Ga", 0.6654, 0.6662, 0.0567], ["Ga", 0.8341, 0.0008, 0.0561], ["Ga", 0.6654, 0.1659, 0.056], ["Ga", 0.8333, 0.4992, 0.0564], ["Ga", 0.0006, 0.835, 0.0564], ["Ga", 0.9998, 0.3331, 0.0562], ["N", 0.0, 0.5, 0.0702], ["N", 0.1667, 0.8333, 0.0702], ["N", 0.0, 0.0, 0.0702], ["N", 0.1667, 0.3333, 0.0702], ["N", 0.3333, 0.6667, 0.0702], ["N", 0.3333, 0.1667, 0.0702], ["N", 0.5, 0.5, 0.0702], ["N", 0.6667, 0.8333, 0.0702], ["N", 0.5, 0.0, 0.0702], ["N", 0.6667, 0.3333, 0.0702], ["N", 0.8333, 0.6667, 0.0702], ["N", 0.8333, 0.1667, 0.0702], ["Ga", 0.0, 0.5, 0.1126], ["Ga", 0.1667, 0.8333, 0.1126], ["Ga", 0.0, 0.0, 0.1126], ["Ga", 0.1667, 0.3333, 0.1126], ["Ga", 0.3333, 0.6667, 0.1126], ["Ga", 0.3333, 0.1667, 0.1126], ["Ga", 0.5, 0.5, 0.1126], ["Ga", 0.6667, 0.8333, 0.1126], ["Ga", 0.5, 0.0, 0.1126], ["Ga", 0.6667, 0.3333, 0.1126], ["Ga", 0.8333, 0.6667, 0.1126], ["Ga", 0.8333, 0.1667, 0.1126], ["N", 0.1667, 0.6667, 0.1264], ["N", 0.3333, 1.0, 0.1264], ["N", 0.1667, 0.1667, 0.1264], ["N", 0.3333, 0.5, 0.1264], ["N", 0.5, 0.8333, 0.1264], ["N", 0.5, 0.3333, 0.1264], ["N", 0.6667, 0.6667, 0.1264], ["N", 0.8333, 1.0, 0.1264], ["N", 0.6667, 0.1667, 0.1264], ["N", 0.8333, 0.5, 0.1264], ["N", 0.0, 0.8333, 0.1264], ["N", 1.0, 0.3333, 0.1264], ["Ga", 0.1667, 0.6667, 0.1689], ["Ga", 0.3333, 1.0, 0.1689], ["Ga", 0.1667, 0.1667, 0.1689], ["Ga", 0.3333, 0.5, 0.1689], ["Ga", 0.5, 0.8333, 0.1689], ["Ga", 0.5, 0.3333, 0.1689], ["Ga", 0.6667, 0.6667, 0.1689], ["Ga", 0.8333, 1.0, 0.1689], ["Ga", 0.6667, 0.1667, 0.1689], ["Ga", 0.8333, 0.5, 0.1689], ["Ga", 0.0, 0.8333, 0.1689], ["Ga", 1.0, 0.3333, 0.1689], ["N", 0.0, 0.5, 0.1827], ["N", 0.1667, 0.8333, 0.1827], ["N", 0.0, 0.0, 0.1827], ["N", 0.1667, 0.3333, 0.1827], ["N", 0.3333, 0.6667, 0.1827], ["N", 0.3333, 0.1667, 0.1827], ["N", 0.5, 0.5, 0.1827], ["N", 0.6667, 0.8333, 0.1827], ["N", 0.5, 0.0, 0.1827], ["N", 0.6667, 0.3333, 0.1827], ["N", 0.8333, 0.6667, 0.1827], ["N", 0.8333, 0.1667, 0.1827], ["Ga", 0.0, 0.5, 0.2251], ["Ga", 0.1667, 0.8333, 0.2251], ["Ga", 0.0, 0.0, 0.2251], ["Ga", 0.1667, 0.3333, 0.2251], ["Ga", 0.3333, 0.6667, 0.2251], ["Ga", 0.3333, 0.1667, 0.2251], ["Ga", 0.5, 0.5, 0.2251], ["Ga", 0.6667, 0.8333, 0.2251], ["Ga", 0.5, 0.0, 0.2251], ["Ga", 0.6667, 0.3333, 0.2251], ["Ga", 0.8333, 0.6667, 0.2251], ["Ga", 0.8333, 0.1667, 0.2251], ["N", 0.1667, 0.6667, 0.239], ["N", 0.3333, 1.0, 0.239], ["N", 0.1667, 0.1667, 0.239], ["N", 0.3333, 0.5, 0.239], ["N", 0.5, 0.8333, 0.239], ["N", 0.5, 0.3333, 0.239], ["N", 0.6667, 0.6667, 0.239], ["N", 0.8333, 1.0, 0.239], ["N", 0.6667, 0.1667, 0.239], ["N", 0.8333, 0.5, 0.239], ["N", 0.0, 0.8333, 0.239], ["N", 1.0, 0.3333, 0.239], ["H", 0.3333, 1.0, 0.2611], ["H", 0.1667, 0.1667, 0.2611], ["H", 0.3333, 0.5, 0.2611], ["H", 0.5, 0.8333, 0.2611], ["H", 0.6667, 0.6667, 0.2611], ["H", 0.6667, 0.1667, 0.2611], ["H", 0.8333, 0.5, 0.2611], ["H", 0.0, 0.8333, 0.2611], ["H", 1.0, 0.3333, 0.2611], ["Nb", 0.3577, 0.9518, 0.8763], ["Ga", 0.0034, 0.8175, 0.6713], ["O", 0.4601, 0.301, 0.9029], ["O", 0.8337, 0.3296, 0.6885], ["O", 0.6603, 0.3827, 0.8451], ["O", 0.6744, 0.9326, 0.7562], ["Ga", 0.2721, 0.8715, 0.72], ["Ga", 0.3486, 0.9748, 0.7841], ["O", 0.3115, 0.0857, 0.8633], ["O", 0.9034, 0.6091, 0.8646], ["O", 0.4033, 0.6442, 0.7423], ["O", 0.4026, 0.0047, 0.7444], ["O", 0.0069, 0.6591, 0.69], ["O", 0.5333, 0.4954, 0.6468], ["Ga", 0.8131, 0.7014, 0.879], ["O", 0.966, 0.4537, 0.9597], ["Ga", 0.8542, 0.9937, 0.6636], ["Ga", 0.2812, 0.213, 0.8822], ["O", 0.872, 0.2361, 0.8605], ["O", 0.8684, 0.8087, 0.9126], ["O", 0.3232, 0.7853, 0.693], ["Ga", 0.2865, 0.8133, 0.9381], ["Ga", 0.4909, 0.829, 0.6718], ["O", 0.9283, 0.1384, 0.6931], ["O", 0.1791, 0.871, 0.9614], ["O", 0.0016, 0.046, 0.753], ["O", 0.7545, 0.7836, 0.8549], ["O", 0.5729, 0.7116, 0.9138], ["O", 0.7958, 0.1548, 0.96], ["O", 0.3661, 0.8341, 0.8029], ["O", 0.1963, 0.3861, 0.7562], ["O", 0.1961, 0.793, 0.8589], ["O", 0.1328, 0.4619, 0.7027], ["O", 0.0078, 0.9929, 0.6466], ["Ga", 0.1916, 0.0264, 0.9406], ["O", 0.8562, 0.19, 0.7516], ["Ga", 0.2838, 0.1197, 0.6852], ["O", 0.5502, 0.6909, 0.6897], ["O", 0.4684, 0.2103, 0.7006], ["O", 0.8248, 0.6758, 0.9641], ["Ga", 0.0006, 0.0415, 0.7137], ["O", 0.2876, 0.9687, 0.9137], ["Ga", 0.064, 0.1987, 0.9366], ["O", 0.0378, 0.4968, 0.6487], ["Ga", 0.8509, 0.0523, 0.7783], ["O", 0.8746, 0.9113, 0.7975], ["O", 0.1938, 0.7183, 0.7449], ["Nb", 0.0141, 0.3337, 0.6756], ["Ga", 0.835, 0.3448, 0.7607], ["O", 0.4886, 0.9568, 0.9589], ["O", 0.0091, 0.3078, 0.9145], ["O", 0.6994, 0.0317, 0.8123], ["O", 0.6322, 0.0124, 0.6954], ["O", 0.3392, 0.6904, 0.647], ["Ga", 0.0105, 0.9087, 0.7745], ["O", 0.589, 0.3931, 0.7731], ["O", 0.6504, 0.6607, 0.7492], ["Ga", 0.0678, 0.6869, 0.7743], ["Ga", 0.2532, 0.2798, 0.739], ["Ga", 0.8415, 0.5005, 0.6995], ["O", 0.0367, 0.4813, 0.7656], ["O", 0.7682, 0.6067, 0.8054], ["Ga", 0.5395, 0.35, 0.6686], ["O", 0.1611, 0.3536, 0.9602], ["O", 0.1585, 0.8911, 0.7862], ["Ga", 0.5336, 0.8743, 0.8219], ["Ga", 0.8203, 0.2123, 0.8224], ["O", 0.2746, 0.5256, 0.9085], ["Ga", 0.0693, 0.6399, 0.882], ["Ga", 0.6759, 0.1536, 0.6667], ["Ga", 0.6701, 0.6579, 0.6665], ["O", 0.1126, 0.6489, 0.9195], ["O", 0.24, 0.5138, 0.814], ["Ga", 0.5587, 0.75, 0.7653], ["O", 0.5499, 0.063, 0.8658], ["Ga", 0.8026, 0.3155, 0.9426], ["O", 0.8313, 0.1564, 0.6465], ["Ga", 0.7479, 0.5774, 0.7634], ["Ga", 0.1409, 0.5018, 0.9382], ["Ga", 0.4953, 0.3321, 0.9431], ["Ga", 0.2038, 0.5537, 0.7385], ["Ga", 0.1029, 0.3865, 0.7891], ["O", 0.5722, 0.7396, 0.8048], ["O", 0.0471, 0.6258, 0.8125], ["O", 0.3561, 0.202, 0.6502], ["O", 0.3006, 0.162, 0.7573], ["Ga", 0.7188, 0.1411, 0.8853], ["O", 0.6832, 0.8452, 0.6482], ["O", 0.7324, 0.2995, 0.9046], ["O", 0.0346, 0.0417, 0.9594], ["O", 0.3432, 0.1811, 0.9607], ["Nb", 0.488, 0.2378, 0.746], ["O", 0.4366, 0.3934, 0.7266], ["Ga", 0.6814, 0.0704, 0.7326], ["O", 0.6969, 0.5501, 0.9044], ["O", 0.1801, 0.1865, 0.7045], ["Nb", 0.719, 0.6968, 0.9362], ["O", 0.8159, 0.4804, 0.74], ["O", 0.648, 0.2117, 0.7437], ["O", 0.525, 0.9913, 0.6478], ["O", 0.3826, 0.33, 0.8189], ["O", 0.4154, 0.7768, 0.8527], ["O", 0.4524, 0.5614, 0.8618], ["O", 0.1615, 0.1387, 0.913], ["O", 0.1409, 0.8098, 0.6462], ["Ga", 0.0602, 0.3441, 0.8758], ["Nb", 0.425, 0.6674, 0.8901], ["Ga", 0.7422, 0.7546, 0.8172], ["O", 0.8367, 0.699, 0.6479], ["Ga", 0.3297, 0.4383, 0.836], ["O", 0.5348, 0.504, 0.9581], ["O", 0.6798, 0.5095, 0.6906], ["O", 0.1963, 0.3027, 0.8631], ["O", 0.2804, 0.6614, 0.9602], ["O", 0.6454, 0.2902, 0.6476], ["Ga", 0.5088, 0.5785, 0.7213], ["Ga", 0.8538, 0.5228, 0.8265], ["Ga", 0.172, 0.6773, 0.6662], ["O", 0.9349, 0.7292, 0.7595], ["O", 0.6507, 0.3237, 0.9597], ["O", 0.8909, 0.8784, 0.6936], ["O", 0.1277, 0.3145, 0.6487], ["O", 0.9736, 0.2166, 0.8036], ["O", 0.485, 0.1512, 0.7926], ["O", 0.1077, 0.5192, 0.8616], ["Ga", 0.2258, 0.6732, 0.8302], ["O", 0.7219, 0.0133, 0.9079], ["O", 0.3934, 0.8239, 0.9047], ["Ga", 0.6373, 0.3816, 0.8851], ["Ga", 0.5326, 0.3142, 0.8124], ["Ga", 0.6525, 0.974, 0.9435], ["O", 0.6884, 0.838, 0.961], ["O", 0.1739, 0.9406, 0.6986], ["O", 0.8099, 0.3557, 0.8029]]}, "definitions": "The barrier for holes is the channel's valence edge less the insulator's, and that for electrons is the insulator's conduction edge less the channel's. By our own rule, the glass's valence edge passes over one filled level for every 20 anions, which in oxides usually puts it 0.2 to 0.7 eV under the highest, and with nitrogen can put it further. Its conduction edge passes over up to as many empty levels that are spread over fewer than ten atoms.", "run_times": ["r²SCAN and HSE06 on the channel's crystal (4 atoms): 11 s on 16 vCPUs (Intel Xeon).", "melt, quench and vibrations of the glass with PET-MAD, 6 runs (120 atoms): 2,551 to 3,313 s each on 4 vCPUs (AMD EPYC).", "r²SCAN relaxation of the glass in the DFT code, 6 runs (120 atoms): 232 to 789 s each on 16 vCPUs (AMD EPYC, Intel Xeon).", "levels of the glass in the DFT code, once with HSE06 and twice with dielectric-dependent PBE0, 6 runs (120 atoms): 422 to 808 s each on 16 vCPUs (AMD EPYC, Intel Xeon).", "melt and quench of the insulator on the channel with PET-MAD, 10 runs (302 atoms): 739 to 1,854 s each on 16 vCPUs (AMD EPYC, Intel Xeon).", "r²SCAN relaxation of the stack in the DFT code, 10 runs (392 atoms): 300 to 1,055 s each on 16 vCPUs (AMD EPYC, Intel Xeon)."]}